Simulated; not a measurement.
{"formula": "SrSnSiO5", "space_group": "C2/c", "property": "electronic permittivity and Born charges", "method": {"name": "HSE06 perturbation theory, with the ions held, on the structure from r²SCAN", "program": "dft", "known_error": "In our tests of HSE06 on 19 crystals without moments, the electronic permittivity was typically 2% from the measured one, and at worst 35% too low."}, "notes": ["The indices and the reflectance, at normal incidence, hold well below the gap and above the vibrations, and the polarisability is by Clausius and Mossotti's relation. A single permittivity is a mean over directions, and the single index and the reflectance follow from the mean electronic permittivity. The principal indices are listed lowest first, and the birefringence is their spread.", "Tensors have x along a and y in the plane of a and b, and a Born tensor is that of the atom at its site's listed position, with a row for each direction of the field. An element's sites are numbered in the structure's order.", "The structure's stability wasn't tested in HSE06.", "The values leave out spin–orbit coupling.", "The remaining notes are on the crystal's structure and ground state.", "The gap in r²SCAN is typically 20 to 30% too narrow, by our tests."], "values": {"electronic_permittivity": 3.12, "refractive_index": 1.77, "principal_refractive_indices": [1.746, 1.764, 1.79], "birefringence": 0.045, "reflectance_below_the_gap": 0.077, "electronic_polarisability_Å3_per_formula_unit": 10.2, "electronic_permittivity_tensor": [[3.05, 0, 0], [0, 3.21, 0], [0, 0, 3.11]], "born_charges_e": [{"site": "Sr", "mean": 2.5, "tensor": [[2.47, 0, 0.08], [0, 2.8, 0], [0.09, 0, 2.24]]}, {"site": "Sn", "mean": 4.2, "tensor": [[4.09, 0.27, -0.13], [0.35, 4.16, -0.1], [0.14, 0.17, 4.34]]}, {"site": "Si", "mean": 3.27, "tensor": [[3.05, 0, 0.44], [0, 3.59, 0], [-0.23, 0, 3.17]]}, {"site": "O1", "mean": -1.96, "tensor": [[-1.55, 0, 0.57], [0, -1.93, 0], [0.45, 0, -2.4]]}, {"site": "O2", "mean": -1.99, "tensor": [[-1.85, 0.28, 0.17], [0.35, -2.27, -0.49], [0.26, -0.47, -1.85]]}, {"site": "O3", "mean": -2.01, "tensor": [[-2.18, -0.52, -0.66], [-0.42, -2.04, -0.33], [-0.49, -0.36, -1.82]]}]}, "structure": {"cell": {"a": 6.823, "b": 9.149, "c": 7.228, "beta": 113.55}, "sites": [["Sr", "4e", 0, 0.3383, 0.25], ["Sn", "4a", 0, 0, 0], ["Si", "4e", 0, 0.686, 0.25], ["O", "4e", 0, 0.079, 0.25], ["O", "8f", 0.1, 0.2109, 0.6223], ["O", "8f", 0.1796, 0.4239, 0.9085]], "relaxed_in": "r²SCAN", "starting_structure": "a calculated one from the Alexandria database"}, "ground_state": {"method": "r²SCAN", "program": "dft", "energy_above_hull_meV_per_atom": 7, "magnetic_order": "none"}, "run_times": {"this_property": ["HSE06 single point (16 atoms, 16 k-points): 8 s on 16 vCPUs (AMD EPYC).", "HSE06 DFPT permittivity and Born charges with their ground state (16 atoms, 16 k-points, further k-points of its own for the field's response): 47 s on 16 vCPUs (AMD EPYC).", "Together these used 15 vCPU-minutes."]}}